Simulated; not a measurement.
{"guest": "P", "face": "δ-Ni₂Si(100)", "about": "P on the face and between the atoms under it. That bears on whether it gathers at the face of a growing film of Ni2Si, or is buried in it. The face was cut from the crystal with a = 5.02, b = 3.71, c = 7.04 Å, with Ni outermost.", "coverage": "1 P atom in the cell, or 1.9 on each nm²", "method": "Plane-wave PAW DFT in VASP 6.6.1, with its usual datasets at 450 eV. rev-vdW-DF2 made the structures, from the proposals of the learned potential PET-MAD. RPBE, BEEF-vdW and r²SCAN+rVV10 are single points on those, with all lengths scaled to each one's own lattice. The face is an ideal one, in a small cell with no other defect, and energies are electronic unless they say otherwise. The slab is Ni40Si20, 11.9 Å thick with its lowest 24 atoms held, in a cell of 0.52 nm² by 25.6 Å. Its k-mesh is 3×3 for structures and 4×5 shifted for energies, which are extrapolated from a Gaussian smearing of 0.2 eV, and have a dipole correction. The slab's runs have no spin, and each state was tested for a magnet from one start in rev-vdW-DF2. As the clean slab relaxed, an atom moved by 0.44 Å from the ideal cut. Against rev-vdW-DF2's, lengths are +1.2% in RPBE, +0.7% in BEEF-vdW, -0.9% in r²SCAN+rVV10. A depth is measured from the surface that a ball of radius 4 Å traces as it rolls over the film's nuclei. An atom is on the face where that is negative, shallow down to 2.15 Å, and deep from there to 4.3 Å.", "search": "PET-MAD relaxed 224 starts of the atom, on the face and under it, and found 9 minima that leave the other atoms on their sites. DFT relaxed the lowest few of each zone. A zone's state is the lowest that ended there. Any structure in which whole planes of the film had slid was set aside, even if lower, since these values are for the unfaulted film. PET-MAD then tried 24 bands between near minima, and 48 pushes of the atom. A top is the highest saddle that DFT converged on the lowest route that was found between two states, and was followed down on both sides. A route may begin at any site on the face whose depth is less than −0.8 Å, since moves along the face are taken to be easier. A lower state or route may exist, and a hop this near the face needn't have the bulk's barrier. Last, as a test, each buried state with a film atom over 0.6 Å off its clean site was shaken at random, by about 0.08 Å an atom, and relaxed again. One such shake can miss an unstable state.", "known_errors": ["Our check against measurements, mostly quoted ones, had only lone atoms in pure metals, with no halogen and only two on a lattice site. It added the interstitials' zero-point energies. For the deepest H's energy against the enthalpy of solution in the bulk, in 14 cases (H), rev-vdW-DF2 was off by a mean 0.11 eV (24% of their mean size), and by 21% in the changes between them, which met our mark. The first figure is 42% in RPBE, 52% in BEEF-vdW and 23% in r²SCAN+rVV10. For the face's state against the deepest, beside the enthalpy of segregation, in 15 cases (C, S, Si and H), rev-vdW-DF2 was off by a mean 0.29 eV (23% of their mean size), and by 56% in the changes between them, which missed our mark. The first figure is 25% in RPBE, 25% in BEEF-vdW and 30% in r²SCAN+rVV10. Those on a lattice site were off by 0.70 eV (50%) and 0.75 eV (79%), against measurements that we had marked beforehand as weak.", "For the barriers against measured ones, most of which are of diffusion in the bulk and were set beside the inner hop's, in 15 cases (C, H, N and O), rev-vdW-DF2 was off by a mean 0.24 eV (18% of their mean size), and by 34% in the changes between them, which missed our mark. The first figure is 17% in RPBE, 19% in BEEF-vdW and 19% in r²SCAN+rVV10.", "In random samples, the differences between a case's states and tops moved by a mean 0.01 eV (1% of their mean size) and at most 0.10 eV, in 174 cases, with two more k-points each way in rev-vdW-DF2. Lone atoms' formation energies then moved by a mean 0.01 eV (1% of their mean size) and at most 0.14 eV, in 171 cases. The Bader charges' grid wasn't tested.", "Our DFT code, a second code with its own datasets, differed on the energies between states and tops by a mean 0.02 eV (1% of their mean size) and at most 0.14 eV, in 122 cases, and in r²SCAN+rVV10 by a mean 0.02 eV (1% of their mean size) and at most 0.15 eV, in 122 cases. It didn't repeat the formation energies.", "On lattice sites, a larger slab moved those differences in rev-vdW-DF2 by a mean 0.11 eV (13% of their mean size) and at most 0.53 eV, in 18 cases, and the formation energies by a mean 0.09 eV (5% of their mean size) and at most 0.59 eV, in 20 cases.", "Between the atoms, a larger slab moved those differences in rev-vdW-DF2 by a mean 0.08 eV (4% of their mean size) and at most 0.37 eV, in 9 cases, and the formation energies by a mean 0.05 eV (4% of their mean size) and at most 0.20 eV, in 9 cases.", "With three times the starts, on the same potential, 1 of 119 states and 1 of 15 tops were new or over 0.05 eV lower."], "states": {"on the face": {"formation_energy_eV": {"from": "PH3 less 3/2 H2, in the gas", "rev-vdW-DF2": -1.43, "RPBE": -0.96, "BEEF-vdW": -1.3, "r²SCAN+rVV10": -1.51, "range": "0.55 eV, 42% of their mean size", "signs": "agree"}, "in_rev-vdW-DF2": {"depth_Å": -1.65, "height_over_the_clean_face's_outermost_atoms_Å": 0.89, "nearest_neighbours_Å": {"Si": [2.3], "Ni": [2.33, 2.33, 2.38, 2.38]}, "bader_charge_e": -0.45, "largest_move_of_a_film_atom_Å": 0.8, "strain_energy_of_the_film_without_its_guests_on_the_structures_mesh_eV": 0.86, "wavenumbers_cm-1": "143 218 321", "it_and_its_neighbours_Å": "P 0.00 0.00 0.89; Si -0.21 -0.11 -1.40; Ni -0.47 -2.11 0.02; Ni -2.01 0.80 0.02; Ni 1.72 -1.00 -0.43; Ni 0.14 1.98 -0.43"}}, "shallow": {"formation_energy_eV": {"from": "PH3 less 3/2 H2, in the gas", "rev-vdW-DF2": -0.47, "RPBE": 0.1, "BEEF-vdW": -0.25, "r²SCAN+rVV10": -0.37, "range": "0.57 eV, 192% of their mean size", "signs": "differ"}, "energy_over_that_on_the_face_eV": {"rev-vdW-DF2": 0.96, "RPBE": 1.06, "BEEF-vdW": 1.05, "r²SCAN+rVV10": 1.14, "range": "0.18 eV, 17% of their mean size", "signs": "agree"}, "in_rev-vdW-DF2": {"depth_Å": 1.4, "height_over_the_clean_face's_outermost_atoms_Å": -1.51, "nearest_neighbours_Å": {"Ni": [2.23, 2.23, 2.23, 2.23, 2.3, 2.3, 2.34], "Si": [2.37]}, "bader_charge_e": -0.34, "largest_move_of_a_film_atom_Å": 1.44, "strain_energy_of_the_film_without_its_guests_on_the_structures_mesh_eV": 1.4, "wavenumbers_cm-1": "256 332 338", "it_and_its_neighbours_Å": "P 0.00 0.00 -1.51; Ni 1.72 -0.99 -0.48; Ni 0.15 1.97 -0.48; Ni 0.28 -2.05 -2.35; Ni -1.54 1.39 -2.35; Ni 0.27 0.14 -3.78; Ni 2.00 1.06 -1.92; Ni -2.06 -1.09 -1.25; Si -0.35 -0.18 0.82"}}, "deep": "No minimum was found that leaves the other atoms on their sites. DFT's starts there ended 3 with one of the film's atoms moved by over 1.5 Å and 1 with whole planes of the film slid sideways. The lowest structure at that depth, with one of the film's atoms moved by over 1.5 Å, lies +0.90 eV from the state on the face, in rev-vdW-DF2 on the structures' mesh."}, "barriers": {"rates": "By transition-state theory for one atom, at kT/h over the highest in free energy of the top and the two states, with no tunnelling or count of equivalent paths. Only that atom vibrates, harmonically and as in rev-vdW-DF2, with modes under 50 cm⁻¹ raised to that. At a top it has the two modes across its own motion.", "°C": [200, 300, 400], "from the face to the shallow state": {"route": "PET-MAD's route has 2 saddles, of which DFT tried the highest 2. DFT tried the tops of 2 routes.", "inward": {"barrier_eV": {"rev-vdW-DF2": 1.44, "RPBE": 1.41, "BEEF-vdW": 1.54, "r²SCAN+rVV10": 1.63, "range": "0.22 eV, 15% of their mean size"}, "rev-vdW-DF2_zero_point_change_to_the_top_eV": 0.0, "rev-vdW-DF2_prefactor_at_300_°C_per_s": "3.1e+12", "log10_rate_constant_per_s": {"rev-vdW-DF2": [-2.8, -0.1, 1.7], "RPBE": [-2.5, 0.1, 2.0], "BEEF-vdW": [-3.9, -1.0, 1.0], "r²SCAN+rVV10": [-4.8, -1.8, 0.3], "range": [2.3, 1.9, 1.7]}}, "top_in_rev-vdW-DF2": {"height_over_the_clean_face's_outermost_atoms_Å": 0.74, "nearest_neighbours_Å": {"Ni": [2.1, 2.1, 2.33], "Si": [2.37]}, "bader_charge_e": -0.31, "largest_move_of_a_film_atom_Å": 1.78, "strain_energy_of_the_film_without_its_guests_on_the_structures_mesh_eV": 2.2, "wavenumbers_cm-1": "236 382", "it_and_its_neighbours_Å": "P 0.00 0.00 0.74; Ni -1.24 1.55 0.04; Ni 0.58 -1.90 0.04; Ni -1.14 -0.61 -1.20; Si 2.08 1.09 0.40"}, "minima_on_its_two_sides_in_rev-vdW-DF2": {"outer": {"is": "on the face", "depth_Å": -1.52, "eV_against_the_top_on_the_structures_mesh": -1.32}, "inner": {"is": "with one of the film's atoms moved by over 1.5 Å", "depth_Å": -0.49, "eV_against_the_top_on_the_structures_mesh": -0.97}}}}, "doubts": ["Some of these results are doubtful; see the notes after them."], "notes_on_the_results": {"doubts": ["The clean slab may be a magnet, as its test with spin gave no usable energy.", "The shallow state has one of the film's atoms 1.4 Å off its site, so its energy includes that rearrangement."]}, "run_times": ["rev-vdW-DF2 single points on a crystal at several volumes in VASP (12 atoms): 1,033 s on 16 vCPUs (AMD EPYC).", "RPBE single points on a crystal at several volumes in VASP (12 atoms): 621 s on 16 vCPUs (AMD EPYC).", "BEEF-vdW single points on a crystal at several volumes in VASP (12 atoms): 1,097 s on 16 vCPUs (AMD EPYC).", "r²SCAN+rVV10 single points on a crystal at several volumes in VASP (12 atoms): 1,146 s on 16 vCPUs (AMD EPYC).", "a search with the learned potential PET-MAD, 5 runs (60 to 61 atoms): 19 to 1,874 s each on 16 vCPUs (AMD EPYC, Intel Xeon).", "rev-vdW-DF2 relaxation of a slab in VASP, with the learned potential PET-MAD choosing the steps, 12 runs (60 to 61 atoms): 466 to 3,136 s each on 16 vCPUs (AMD EPYC, Intel Xeon).", "rev-vdW-DF2 single point on a slab in VASP, with Bader's charges by critic2, 5 runs (60 to 61 atoms): 460 to 1,240 s each on 16 vCPUs (AMD EPYC, Intel Xeon).", "RPBE, BEEF-vdW and r²SCAN+rVV10 single points on a slab in VASP, 4 runs (60 to 61 atoms): 2,695 to 3,974 s each on 16 vCPUs (AMD EPYC, Intel Xeon).", "rev-vdW-DF2 test for spin in VASP (60 atoms): 5,848 s on 16 vCPUs (AMD EPYC).", "rev-vdW-DF2 test for spin, force constants of a guest, and single point without it in VASP, 3 runs (61 atoms): 5,434 to 8,377 s each on 16 vCPUs (AMD EPYC, Intel Xeon).", "rev-vdW-DF2 search for a saddle in VASP, with the learned potential PET-MAD choosing the steps, 3 runs (61 atoms): 1,365 to 1,659 s each on 16 vCPUs (AMD EPYC).", "rev-vdW-DF2 relaxations from a saddle's two sides in VASP, with the learned potential PET-MAD choosing the steps (61 atoms): 2,355 s on 16 vCPUs (Intel Xeon).", "rev-vdW-DF2 relaxation of a molecule, and its single points in four functionals, in VASP, 2 runs (2 to 4 atoms): 132 to 197 s each on 16 vCPUs (AMD EPYC)."]}